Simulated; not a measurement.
{"formula": "Sr2BiAlTe5", "space_group": "Cmc2_1", "property": "band gap", "method": {"name": "HSE06, without phonons or spin–orbit coupling, but for the values that name the coupling", "program": "dft", "known_error": "In our tests on 56 compounds of Tl, Pb or Bi, HSE06 without spin–orbit coupling missed the measured gap by 0.5 eV on average, and was usually too wide."}, "notes": ["HSE06's band edges were sought on its k-mesh, at points where the ground state's bands lie at or near their edges, and where its own levels pointed to a narrower gap. So a place that symmetry doesn't fix is usually taken from those bands, and is only rough.", "The change that spin–orbit coupling makes to the gap is from HSE06 made self-consistent with it.", "In our tests on 16 gaps under 4 eV, HSE06 with the coupling was 0.2 eV narrower than measured on average, and it can be 1 eV narrower in an ionic crystal.", "Coordinates of k are in the reciprocal axes of the conventional cell."], "values": {"band_gap_eV": 1.76, "gap_type": "indirect", "valence_top_at": "near k = (0.2, 1, 0)", "conduction_bottom_at": "Γ", "least_direct_gap_eV": 1.86, "least_direct_gap_at": "Γ", "band_gap_with_spin_orbit_eV": 1.24, "least_direct_gap_with_spin_orbit_eV": 1.37}, "structure": {"cell": {"a": 4.393, "b": 19.817, "c": 13.879}, "sites": [["Sr", "4a", 0, 0.1132, 0], ["Sr", "4a", 0, 0.1248, 0.356], ["Bi", "4a", 0, 0.2058, 0.6531], ["Al", "4a", 0, 0.4417, 0.2587], ["Te", "4a", 0, 0.0371, 0.6514], ["Te", "4a", 0, 0.2856, 0.9996], ["Te", "4a", 0, 0.3151, 0.3192], ["Te", "4a", 0, 0.3555, 0.6765], ["Te", "4a", 0, 0.4943, 0.9198]], "relaxed_in": "r²SCAN+rVV10", "starting_structure": "a calculated one from the Alexandria database"}, "ground_state": {"method": "r²SCAN+rVV10", "program": "dft", "energy_above_hull_meV_per_atom": 17, "band_gap_eV": 1.52, "band_gap_with_spin_orbit_eV": 1.05, "magnetic_order": "none"}, "run_times": {"this_property": ["HSE06 single point with band energies (18 atoms, 20 k-points, bands at 5 k-points): 39 s on 32 vCPUs (AMD EPYC).", "HSE06 single point with band energies (18 atoms, 10 k-points, bands at 2 k-points): 20 s on 16 vCPUs (AMD EPYC).", "HSE06+SOC single point with band energies (18 atoms, 10 k-points, bands at 2 k-points): 2.3 min on 32 vCPUs (AMD EPYC).", "Together these used 99 vCPU-minutes."]}}